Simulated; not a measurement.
{"formula": "Al8SbAs7", "space_group": "F-43m", "property": "point defect", "of": {"defect": "Tb on Al's site", "site": ["Al", "16e", 0.6246, 0.6246, 0.6246]}, "method": {"name": "r²SCAN supercell at one k-point, searched from several starting structures in PBEsol, corrected for its size, and set against HSE06's band edges, with the energies of the states that are stable or nearly so from a larger supercell of 128 atoms, with the 4f electrons of Tb held in the core, as many as Tb³⁺ has", "program": "VASP 6.6.1, with our DFT code for the band edges and the permittivity, and pydefect 0.10.1 for the correction", "known_error": "This sort of defect wasn't checked systematically, but donors' levels deeper than 0.1 eV were 0.4 eV from measured ones on average, and anion vacancies' 0.6 eV; any level at which the 4f shell of Tb gains or loses an electron is missing, and so is any charge that needs one; formation energies were 0.5 eV off for Schottky and Frenkel pairs, nearly all in halides, and a like calculation of neutral oxygen vacancies was 0.8 eV off; those tests had no larger supercell."}, "notes": ["The 4f electrons of Tb are held in the core, so any band edge, level or trapping that they would bring is left out.", "An electron that might trap itself beside it wasn't sought. Only the nearest neighbours are listed, so longer bonds may be left out. An element's sites are numbered in the order in which the structure lists them.", "The remaining notes are on the crystal's structure and ground state.", "The gap in r²SCAN is typically 20 to 30% too narrow, by our tests.", "With spin–orbit coupling a gap in r²SCAN is usually too narrow, so it needn't be nearer the real one than the gap without."], "structure": {"cell": {"a": 11.485}, "sites": [["Al", "16e", 0.13, 0.13, 0.13], ["Al", "16e", 0.6246, 0.6246, 0.6246], ["Sb", "4a", 0, 0, 0], ["As", "4b", 0.5, 0.5, 0.5], ["As", "24g", 0.5004, 0.25, 0.25]], "relaxed_in": "r²SCAN", "starting_structure": "an ordered model of a disordered alloy, made by putting other elements into a structure from the Materials Project or the Crystallography Open Database and relaxing it with the learned potential PET-OMat"}, "values": {"host_band_gap_eV": 1.65, "stable_charges": [0], "transition_levels": [], "formation_energy_with_fermi_level_at_valence_band_top_eV": {"0": 1.8}, "formation_energy_with_fermi_level_in_mid_gap_eV": 1.8, "growth_for_these_energies": {"favours_the_defect": "most", "chemical_potentials_from_elements_at_0_K_eV": {"Tb": -2.4, "Al": 0.0}, "in_equilibrium_with": ["the phases into which the crystal would decompose, in its place", "solid AlSb from the Materials Project", "solid TbAs from the Materials Project"]}}, "ground_state": {"method": "r²SCAN", "program": "our DFT code", "energy_above_hull_meV_per_atom": 20, "magnetic_order": "none"}, "notes_on_the_results": {"notes": ["Charges from +2 to −2 were calculated, in a supercell of 64 atoms whose images lie 11.5 Å apart. There, at one mean-value k-point, away from Γ, VASP relaxed 34 defect structures with PBEsol, and then, with r²SCAN, the best at each charge that the defect held. A relaxation stops, often at its first step in the second functional, once it is predicted to gain under 4 meV more in the first or 8 meV in the second, and that gain is counted. One that runs out of steps may have up to 50 meV left. The size correction (after Kumagai and Oba) uses a static permittivity of 10.5. Each of two sites of Al had its own search through the charges. The numbers here are for the site Al2, on which the defect costs least in r²SCAN, to within 0.1 eV, in mid-gap.", "Aligned by the mean electrostatic potential, HSE06's valence-band top lies 0.23 eV below r²SCAN's, and its conduction-band bottom 0.05 eV above r²SCAN's, whose gap is 1.37 eV with the supercell's settings. These values leave out spin–orbit coupling, which narrows the ground state's gap by 0.12 eV. Unless it is said below, a deep level stays put while those edges move, so its depth changes by that edge's shift.", "With r²SCAN, VASP also relaxed the states that are stable or nearly so in a larger supercell, of 128 atoms whose images lie 16.2 Å apart, and corrected them likewise. That changed their energies by 0.00 eV at 0. The results include those changes, while the structures and any other state's energy are the first cell's. Counting from the valence-band top, the first cell alone gave no level in the gap.", "The defect is neutral at every Fermi level, with no level in the gap.", "At a charge of 0, it has 4 As at 2.73 to 2.76 Å, where Al had 4 As at 2.48 Å.", "These energies put the crystal 20 meV per atom above its competing phases of other formulas, which is within the functional's error, so it is taken as level with them, which narrows the chemical potentials' range or fixes them.", "The levels on the other site are only for information, and are from r²SCAN's energies in the first supercell, counted from HSE06's valence-band top. On Al1 it costs 0.49 eV more in mid-gap, and has no level in the gap."]}, "run_times": {"this_property": ["Our DFT code, r²SCAN single point (16 atoms, 3×3×3 k-mesh): 7 s on 4 vCPUs (AMD EPYC).", "Our DFT code, HSE06 single point (16 atoms, 4×4×4 k-mesh): 30 s on 16 vCPUs (AMD EPYC).", "Our DFT code, r²SCAN single point with band energies (16 atoms, 4×4×4 k-mesh, bands at 4 k-points): 11 s on 4 vCPUs (AMD EPYC).", "Our DFT code, r²SCAN DFPT Γ-point phonons, permittivity and Born charges with their ground state (16 atoms, 4×4×4 k-mesh, 4×4×4 k-mesh for the density and further k-points of its own for the field's response): 36 s on 16 vCPUs (AMD EPYC).", "pydefect, finite-size charge corrections, 37 runs: 2 to 3 s each on 4 vCPUs (Intel Xeon), summing to 81 s.", "Its runs, timed or not, include those on the perfect crystal, and any on an element, but not those behind its hull of competing phases."]}}